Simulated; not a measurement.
{"material": "amorphous Hf₆₂Zr₁₆Al₁₁La₁₁ oxide", "family": "amorphous high-κ oxides", "design": {"base": "Hf", "second": "Al", "second_percent": 11, "third": "La", "third_percent": 11, "fourth": "Zr", "fourth_percent": 16, "nitrogen": 0}, "nominal_atomic_percent": {"Al": 3.81, "Hf": 21.45, "La": 3.81, "O": 65.4, "Zr": 5.54}, "method": "One cell of this glass, which learned potentials quenched from the melt and DFT then relaxed. One cell's values scatter about the glass's. Springs kept the hot anions from pairing. So fast a quench leaves more disorder than a real glass has, and the composition may really crystallise or unmix. VASP then calculated the cells in r²SCAN+rVV10 at one k-point, without spin. A cell counts as relaxed if no force is over 0.15 eV/Å. A learned potential proposes how the ions follow a strain or a field, and directions in which it slides are pinned. That can leave one cell's modulus a fifth too high. The moduli are Voigt's averages, an upper bound. Neighbours are counted within 1.32 times the cation's usual distance to its three nearest anions, and their means are over the cations. The mean bond length averages each kind of bond's median. The formation energy is from the elements' crystals and molecules, whose runs had their own cutoff and k-meshes, with no correction. The electrons' responses are plain r²SCAN's. The spectrum is of independent electrons on a finer mesh, with the empty bands raised by HSE06's shift. Tauc's line is fitted where α is 30,000 to 200,000 per cm, and no gap is given where it ends well below the cells' lowest transitions. The index is at 633 nm, from ε∞ in a finite field, with that spectrum's dispersion.", "check_against_measurements": {"summary": "Against measurements on dense films and bulk glasses of oxides and oxynitrides, this method's mean error, and its root-mean-square error in a change, were: density 1% low and 5% (45 cases); Young's modulus 18% low and 21% (29 cases); index 1% high and 3% (34 cases); dielectric constant κ 3% low and 37% (76 cases); Tauc gap 13% low and 23% (31 cases, and 1 with no value). Over amorphous materials of all sorts, they were 1% high and 2% for 50 bond lengths, and 1% high and 13% for 53 coordination numbers. No formation energy or thermal conductivity was compared.", "properties": {"density": {"bar": "met", "least_change_taken_as_resolved": "12%"}, "Young's modulus": {"bar": "missed, with an error in a change of 21% (23% among films), against a bar of 11% and 64% for predicting no change", "least_change_taken_as_resolved": "26%"}, "refractive index": {"bar": "missed, with an error in a change of 4.1% among films, against a bar of 3.5% and 19% for predicting no change", "least_change_taken_as_resolved": "7%"}, "dielectric constant κ": {"bar": "missed, with an error in a change of 37% (45% among films), against a bar of 15% and 90% for predicting no change", "least_change_taken_as_resolved": "57%"}, "Tauc gap": {"bar": "missed, with an error in a change of 23%, against a bar of 9% and 39% for predicting no change", "least_change_taken_as_resolved": "26%"}, "mean bond length": {"bar": "missed, with an error in a change of 2.7% among films, against a bar of 2% and 22% for predicting no change", "least_change_taken_as_resolved": "4%"}, "mean coordination number": {"bar": "missed, with an error in a change of 13% (15% among films), against a bar of 10% and 69% for predicting no change", "least_change_taken_as_resolved": "17%"}}}, "atoms_in_the_cell": {"Al": 3, "Hf": 21, "La": 3, "O": 63, "Zr": 6}, "density_g_per_cm3": 8.083, "youngs_modulus_gpa": 149.874, "mean_coordination": 6.273, "mean_bond_length_angstrom": 2.14, "formation_energy_ev_per_atom": -3.677, "static_dielectric_constant": 21.422, "refractive_index": 2.095, "tauc_gap_ev": 5.255, "bulk_modulus_gpa": 127.932, "shear_modulus_gpa": 57.434, "electronic_dielectric_constant": 4.259, "hse06_gap_between_levels_at_gamma_ev": 5.002, "failures": [], "structure_from_the_learned_potential": {"cubic_cell_side_angstrom": 10.631, "positions_angstrom": {"Al": [[2.858, 8.973, 10.09], [10.113, 2.774, 3.361], [2.404, 0.972, 3.267]], "Hf": [[5.002, 4.885, 6.72], [6.392, 5.296, 3.502], [8.312, 10.41, 10.503], [8.099, 6.781, 7.11], [7.886, 5.677, 10.231], [5.804, 8.281, 9.767], [7.633, 10.409, 7.099], [5.5, 0.703, 4.152], [9.453, 3.198, 8.992], [0.847, 4.732, 1.134], [3.833, 10.56, 7.44], [7.538, 2.677, 1.266], [10.582, 8.183, 0.49], [6.526, 8.407, 2.539], [0.442, 5.225, 6.344], [8.053, 2.867, 6.026], [3.246, 8.602, 2.644], [5.145, 7.983, 5.899], [4.751, 0.85, 0.903], [6.077, 2.346, 8.876], [9.795, 6.417, 3.571]], "La": [[0.938, 1.783, 6.362], [9.339, 10.501, 3.846], [0.793, 0.894, 0.453]], "O": [[1.357, 4.763, 8.138], [7.374, 4.568, 1.8], [9.636, 9.767, 1.467], [7.333, 3.6, 9.944], [7.899, 6.888, 2.991], [1.111, 6.25, 4.554], [8.868, 1.903, 2.471], [8.102, 1.833, 8.012], [10.171, 9.875, 9.676], [2.413, 5.374, 10.509], [3.302, 7.888, 4.628], [10.169, 4.455, 2.934], [5.668, 0.727, 7.792], [7.147, 8.631, 6.273], [9.626, 2.125, 4.918], [3.978, 4.597, 8.495], [4.438, 9.906, 10.341], [4.776, 10.048, 2.683], [3.68, 1.521, 4.311], [3.816, 7.449, 9.784], [10.263, 8.344, 4.185], [1.982, 9.044, 1.017], [6.948, 9.144, 0.714], [2.285, 10.135, 8.896], [6.849, 6.903, 8.689], [1.48, 3.024, 0.196], [8.708, 5.203, 8.357], [7.133, 1.104, 5.488], [8.954, 7.307, 10.559], [7.32, 3.922, 4.563], [3.067, 1.884, 7.587], [9.293, 5.917, 5.545], [1.748, 9.926, 6.448], [4.73, 10.016, 5.59], [6.669, 1.152, 10.572], [5.964, 1.813, 2.35], [6.339, 3.489, 7.21], [2.793, 6.627, 2.381], [4.752, 4.891, 2.408], [0.59, 2.149, 8.672], [4.35, 2.317, 10.066], [6.376, 6.169, 6.073], [7.145, 9.942, 3.575], [5.58, 7.274, 3.929], [9.161, 1.701, 10.55], [6.066, 6.35, 0.241], [0.764, 1.582, 3.132], [0.2, 6.674, 1.776], [4.81, 8.822, 7.869], [7.388, 9.613, 8.926], [9.763, 4.458, 0.015], [1.647, 3.947, 5.425], [9.651, 10.498, 6.718], [1.941, 9.882, 3.648], [2.097, 3.986, 2.528], [2.908, 1.032, 1.579], [9.514, 7.991, 7.635], [3.888, 6.604, 6.88], [1.283, 7.233, 6.955], [4.755, 7.937, 1.441], [1.261, 7.827, 9.494], [4.53, 4.539, 4.875], [9.869, 3.555, 6.91]], "Zr": [[2.563, 6.383, 8.488], [1.455, 8.348, 5.127], [4.134, 6.019, 0.901], [2.55, 3.192, 9.112], [2.822, 5.081, 3.882], [0.381, 9.18, 7.959]]}}, "structure_relaxed_by_dft": {"cubic_cell_side_angstrom": 10.602, "positions_angstrom": {"Al": [[2.851, 8.94, 10.061], [10.091, 2.764, 3.358], [2.4, 0.973, 3.252]], "Hf": [[4.998, 4.875, 6.708], [6.366, 5.29, 3.519], [8.291, 10.384, 10.475], [8.063, 6.759, 7.079], [7.861, 5.659, 10.208], [5.795, 8.262, 9.735], [7.602, 10.385, 7.083], [5.498, 0.707, 4.142], [9.439, 3.194, 8.975], [0.849, 4.73, 1.147], [3.814, 10.528, 7.42], [7.52, 2.675, 1.265], [10.553, 8.162, 0.479], [6.502, 8.381, 2.52], [0.437, 5.217, 6.332], [8.043, 2.862, 6.017], [3.238, 8.573, 2.636], [5.122, 7.962, 5.876], [4.757, 0.828, 0.907], [6.053, 2.344, 8.851], [9.76, 6.4, 3.562]], "La": [[0.959, 1.79, 6.351], [9.311, 10.474, 3.85], [0.796, 0.871, 0.443]], "O": [[1.358, 4.733, 8.113], [7.341, 4.564, 1.798], [9.605, 9.745, 1.46], [7.316, 3.597, 9.913], [7.859, 6.86, 2.996], [1.093, 6.231, 4.536], [8.835, 1.9, 2.482], [8.083, 1.819, 7.995], [10.132, 9.846, 9.641], [2.405, 5.342, 10.471], [3.277, 7.847, 4.615], [10.138, 4.44, 2.929], [5.668, 0.722, 7.765], [7.128, 8.602, 6.255], [9.618, 2.117, 4.916], [3.987, 4.584, 8.485], [4.425, 9.88, 10.278], [4.773, 10.012, 2.674], [3.671, 1.51, 4.307], [3.805, 7.421, 9.747], [10.22, 8.317, 4.17], [1.969, 9.022, 1.01], [6.904, 9.156, 0.712], [2.264, 10.109, 8.881], [6.782, 6.834, 8.64], [1.454, 3.015, 0.215], [8.701, 5.197, 8.332], [7.125, 1.096, 5.471], [8.902, 7.313, 10.523], [7.31, 3.9, 4.546], [3.095, 1.886, 7.582], [9.253, 5.886, 5.532], [1.777, 9.911, 6.426], [4.721, 9.985, 5.567], [6.651, 1.159, 10.536], [5.948, 1.808, 2.349], [6.344, 3.487, 7.19], [2.759, 6.61, 2.347], [4.729, 4.895, 2.415], [0.602, 2.125, 8.662], [4.338, 2.311, 10.062], [6.367, 6.147, 5.992], [7.127, 9.913, 3.562], [5.521, 7.272, 3.892], [9.133, 1.708, 10.528], [6.067, 6.366, 0.265], [0.76, 1.569, 3.119], [0.18, 6.66, 1.767], [4.792, 8.794, 7.84], [7.37, 9.57, 8.9], [9.737, 4.461, 0.022], [1.656, 3.946, 5.419], [9.635, 10.463, 6.695], [1.93, 9.855, 3.634], [2.089, 3.961, 2.538], [2.91, 1.015, 1.57], [9.492, 7.957, 7.601], [3.879, 6.583, 6.855], [1.279, 7.206, 6.933], [4.727, 7.928, 1.409], [1.252, 7.792, 9.469], [4.528, 4.513, 4.866], [9.852, 3.542, 6.9]], "Zr": [[2.552, 6.363, 8.462], [1.441, 8.326, 5.112], [4.131, 6.003, 0.888], [2.551, 3.187, 9.119], [2.823, 5.074, 3.871], [0.37, 9.169, 7.92]]}}, "run_times": ["melt and quench on the learned potential PET-MAD-S 1.6 (with VASP's single points, to correct its pressure), 6 runs (96 to 104 atoms): 5,576 to 10,430 s each on 4 vCPUs (AMD EPYC, Intel Xeon).", "r²SCAN+rVV10 relaxation in VASP, 6 runs (96 to 104 atoms): 263 to 2,512 s each on 16 vCPUs (AMD EPYC, Intel Xeon).", "r²SCAN response to a field in VASP, 4 runs (96 to 104 atoms): 1,051 to 4,422 s each on 16 vCPUs (AMD EPYC, Intel Xeon).", "r²SCAN+rVV10 force constants in VASP, 4 runs (96 to 104 atoms): 767 to 1,881 s each on 16 vCPUs (AMD EPYC).", "r²SCAN+rVV10 elastic constants in VASP, 6 runs (96 to 104 atoms): 904 to 2,522 s each on 16 vCPUs (AMD EPYC, Intel Xeon).", "HSE06 levels in VASP, 4 runs (96 to 104 atoms): 255 to 410 s each on 16 vCPUs (AMD EPYC, Intel Xeon).", "r²SCAN optical spectrum in VASP, 4 runs (96 to 104 atoms): 754 to 1,362 s each on 16 vCPUs (AMD EPYC)."]}